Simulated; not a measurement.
{"formula": "MnPdAu2", "space_group": "I-4m2", "property": "magnetic moments under pressure", "method": {"name": "r²SCAN, from cells of slightly less and more volume with the shape and atoms relaxed, at 0 K", "program": "dft", "known_error": "In our tests of r²SCAN on three strongly magnetic metals, the net moment's fall with pressure was within 12% of the measured one in two of them, but three times too small in YFe₂, and in 29 crystals whose d ln m/d ln V was 1 or more, another meta-GGA found no magnetic order in half, and typically differed by a factor of two in the rest."}, "notes": ["The values leave out spin–orbit coupling.", "The remaining notes are on the crystal's structure and ground state.", "r²SCAN can give a metal moments that are too large, or that the real one lacks, and can choose the wrong order."], "caution": "The crystal's structure or ground state is in some doubt; see the notes after the results.", "structure": {"cell": {"a": 4.01, "c": 8.043}, "sites": [["Mn", "2a", 0, 0, 0], ["Pd", "2c", 0, 0.5, 0.25], ["Au", "2b", 0, 0, 0.5], ["Au", "2d", 0, 0.5, 0.75]], "relaxed_in": "r²SCAN", "starting_structure": "a calculated one from the Open Quantum Materials Database"}, "values": {"log_moment_slope_with_log_volume": 0.21, "hydrostatic_bulk_modulus_GPa": 149}, "ground_state": {"method": "r²SCAN", "program": "dft", "energy_above_hull_meV_per_atom": 0, "magnetic_order": "ferromagnetic", "kind_of_order_is_decided_in_this_method": false}, "notes_on_the_results": {"notes": ["With 2% less and more volume (steps of 0.02 in ln V), and the shape and atoms relaxed, in the same magnetic order, the pressure changes by +3.15 and −2.82 GPa, which is a bulk modulus of 149 GPa. Each 1% of volume changes a by 0.34% and c by 0.33%.", "The integral of the spin density's size, which is 1.21 μB per atom, changes by −0.42% when squeezed and by +0.42% when stretched, so d ln m/d ln V is 0.21. The net moment changes by −0.022 and +0.024 μB per formula unit.", "The remaining notes are on the crystal's structure and ground state.", "The magnetic order is undecided, since the lowest states are too close to rank with confidence."]}, "run_times": {"this_property": ["r²SCAN relaxation in a fixed cell, 7 runs (4 atoms, 3,456 k-points, spin-polarised, 1 step): 17 to 29 s each on 16 vCPUs (AMD EPYC), summing to 2.5 min."]}}